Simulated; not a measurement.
{"formula": "La4ZnGa2", "space_group": "R-3m", "property": "Bader charges", "method": {"name": "r²SCAN, with Bader's analysis of the density", "program": "our DFT code", "known_error": "In our tests on over 100 crystals, our DFT code's and VASP's mean charges of an element differed by 0.01 e in the median, and by about 0.3 e at most, in perchlorates, where our DFT code's match a calculation with all the electrons."}, "notes": ["Sites are numbered by element in the order of the structure's list, and are given only where an element's atoms differ by 0.05 e or more.", "A Bader charge is not an oxidation state: in a salt it's usually smaller, and in an alloy it also counts how the atoms share the space.", "Our own script averages the atoms' charges, and gives any maximum of the density on a bond between two like atoms of a non-metal or metalloid to those atoms.", "Electrons between the atoms, as in an electride, count as an atom's unless the density has a maximum there."], "structure": {"cell": {"a": 5.281, "c": 25.559}, "sites": [["La", "6c", 0, 0, 0.1273], ["La", "6c", 0, 0, 0.3784], ["Zn", "3a", 0, 0, 0], ["Ga", "6c", 0, 0, 0.2513]], "relaxed_in": "r²SCAN", "starting_structure": "a calculated one from the Alexandria database"}, "values": {"mean_charges_e": {"La": 1.08, "Zn": -0.82, "Ga": -1.74}, "charges_of_unlike_sites_e": {"La1": 1.0, "La2": 1.16}, "mean_basin_volumes_Å3": {"La": 28.0, "Zn": 24.9, "Ga": 34.5}}, "ground_state": {"method": "r²SCAN", "program": "our DFT code", "energy_above_hull_meV_per_atom": 66, "magnetic_order": "none"}, "run_times": {"this_property": ["Our DFT code, r²SCAN single point with Bader charges (7 atoms, 500 k-points): 24 s on 4 vCPUs (AMD EPYC)."]}}